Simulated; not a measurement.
{"formula": "SrClF", "space_group": "P4/nmm", "property": "relaxed structure and ground state", "method": {"name": "SCAN", "program": "VASP 6.6.1", "in_general": "The crystal is relaxed with density functional theory in VASP, a plane-wave PAW code, using SCAN, a meta-GGA functional, with spin. DFT starts from a learned potential's guess (PET-MAD or PET-OMat) where that lies near the starting structure, and from the starting structure too where the guess goes far. A few collinear magnetic orders are tried wherever a moment survives, and the relaxation keeps the starting symmetry unless such an order lowers it. All this is at 0 K, for perfectly ordered crystals, without zero-point energy, spin–orbit coupling, a Hubbard U or long-range dispersion forces. VASP gives the energies, forces and stresses, and our own optimiser moves the atoms and the cell, with the stress corrected for the finite cutoff."}, "structure": {"origin_choice": 2, "cell": {"a": 4.097, "c": 6.936}, "sites": [["Sr", "2c", 0.25, 0.25, 0.2012], ["Cl", "2c", 0.25, 0.25, 0.6439], ["F", "2a", 0.75, 0.25, 0]], "relaxed_in": "SCAN", "starting_structure": "a measured one from the Crystallography Open Database", "before_relaxation": {"space_group": "P4/nmm", "origin_choice": 2, "cell": {"a": 4.126, "c": 6.958}, "sites": [["Sr", "2c", 0.25, 0.25, 0.2015], ["Cl", "2c", 0.25, 0.25, 0.6429], ["F", "2a", 0.75, 0.25, 0]]}}, "values": {"volume_Å3_per_atom": 19.41, "density_g_per_cm3": 4.05, "formation_energy_eV_per_atom": -3.609, "band_gap_eV": 6.47, "least_direct_gap_eV": 6.47, "magnetic_order": "none"}, "measured": ["Measured at an unlisted temperature: a = 4.126 Å and c = 6.958 Å (Sauvage, Acta Crystallographica B, 1974; COD 9013892). The relaxed volume is 1.7% smaller. In the measured cell, the relaxed fractional coordinates put every atom within 0.01 Å of its measured place."], "notes_on_the_results": {"notes": ["Relaxed SrClF: space group P4/nmm, 6 atoms in the primitive cell, 19.41 Å³ per atom, 4.05 g/cm³", "Neighbours: Sr has 4 F at 2.48 Å and 5 Cl (1 at 3.07 and 4 at 3.09 Å) [1 more Cl at 3.87 Å]. Cl has 5 Sr (1 at 3.07 and 4 at 3.09 Å). F has 4 Sr at 2.48 Å.", "Formation energy: −3.609 eV per atom, from fcc Sr (space group Fm-3m, ferromagnetic in SCAN, unlike the real metal), Cl₂ molecules and F₂ molecules.", "Magnetism: no moments survive from a start with parallel spins.", "Band gap (SCAN): 6.47 eV, direct, at Γ."]}, "run_times": {"this_calculation": ["VASP, SCAN single point, 2 runs (6 atoms): 67 s (75 k-points, spin-polarised, light settings) and 81 s (150 k-points) on 4 vCPUs (AMD EPYC).", "The learned potential PET-OMat, finite-difference Hessian to precondition DFT's relaxation (6 atoms): 9 s on 4 vCPUs (AMD EPYC).", "VASP, SCAN relaxation (6 atoms, 75 k-points, 3 steps): 1.8 min on 4 vCPUs (AMD EPYC).", "VASP, SCAN single point with band energies (6 atoms, 72 k-points, bands at 66 k-points): 2.5 min on 4 vCPUs (AMD EPYC).", "Together these used 27 vCPU-minutes."]}}